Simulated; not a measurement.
{"formula": "Ti5Si3", "space_group": "P6_3/mcm", "property": "relaxed structure and ground state", "method": {"name": "r²SCAN", "program": "VASP 6.6.1", "in_general": "The crystal is relaxed with density functional theory in VASP, a plane-wave PAW code, using r²SCAN, a meta-GGA functional, with spin. DFT starts from a learned potential's guess (PET-MAD or PET-OMat) where that lies near the starting structure, and from the starting structure too where the guess goes far. A few collinear magnetic orders are tried wherever a moment survives, and the relaxation keeps the starting symmetry unless such an order lowers it. All this is at 0 K, for perfectly ordered crystals, without zero-point energy, spin–orbit coupling, a Hubbard U or long-range dispersion forces. VASP gives the energies, forces and stresses, and our own optimiser moves the atoms and the cell, with the stress corrected for the finite cutoff."}, "values": {"volume_Å3_per_atom": 15.34, "density_g_per_cm3": 4.38, "formation_energy_eV_per_atom": -0.801, "cohesive_energy_eV_per_atom": 5.47, "band_gap_eV": 0.0, "magnetic_order": "none"}, "structure": {"cell": {"a": 7.447, "c": 5.109}, "sites": [["Ti", "4d", "1/3", "2/3", 0], ["Ti", "6g", 0.2506, 0, 0.25], ["Si", "6g", 0.6081, 0, 0.25]], "relaxed_in": "r²SCAN", "starting_structure": "a measured one from the Crystallography Open Database", "before_relaxation": {"space_group": "P6_3/mcm", "cell": {"a": 7.465, "c": 5.162}, "sites": [["Ti", "4d", "1/3", "2/3", 0], ["Ti", "6g", 0.23, 0, 0.25], ["Si", "6g", 0.6, 0, 0.25]]}}, "measured": ["Measured at an unlisted temperature: a = 7.465 Å and c = 5.162 Å (Journal of Metals 3, 772, 1951; COD 1541130). The relaxed volume is 1.5% smaller. In the measured cell, the relaxed fractional coordinates put every atom within 0.16 Å of its measured place."], "notes_on_the_results": {"notes": ["Relaxed Ti₅Si₃: space group P6_3/mcm, 16 atoms in the primitive cell, 15.34 Å³ per atom, 4.38 g/cm³", "Neighbours: Ti1 has 8 Ti (2 at 2.55 and 6 at 3.12 Å) and 6 Si at 2.63 Å. Ti2 has 5 Si (2 at 2.56, 1 at 2.66 and 2 at 2.76 Å) and 10 Ti (4 at 3.12, 4 at 3.16 and 2 at 3.23 Å). Si has 9 Ti at 2.56 to 2.76 Å. The shortest Si–Si distance is 3.02 Å.", "Formation energy: −0.801 eV per atom, from ω-Ti (space group P6/mmm, lower in r²SCAN than its usual form) and Si (space group Fd-3m).", "Cohesive energy: 5.47 eV per atom, from free atoms. The elements' own are Ti 4.67, Si 4.67. These all leave out spin–orbit coupling, which usually lowers a free atom's energy more than a bound one's, and so would probably lower the crystal's cohesive energy by up to about 0.03 eV per atom.", "Magnetism: no moments. No lower state came from starting with parallel spins. The first, coarse run had moments, which died in the relaxation.", "Band gap (r²SCAN): none, so it is a metal. The density of states at the Fermi level, averaged over about 0.1 eV, is 0.48 per eV per atom."]}, "run_times": {"this_calculation": ["VASP, r²SCAN single point, 4 runs (16 atoms): from 2.0 min (150 k-points, light settings) to 6.0 min (36 k-points, spin-polarised, light settings) on 4 vCPUs, summing to 18 min.", "The learned potential PET-OMat, finite-difference Hessian to precondition DFT's relaxation, 3 runs (16 atoms): 9 to 11 s each on 4 vCPUs (AMD EPYC), summing to 29 s.", "VASP, r²SCAN relaxation, 3 runs (16 atoms): from 6.3 min (216 k-points, 2 steps) to 12 min (96 k-points, spin-polarised, 3 steps) on 16 vCPUs (AMD EPYC), summing to 29 min.", "VASP, r²SCAN single point with band energies (16 atoms, 216 k-points, bands at 72 k-points): 10 min on 16 vCPUs (AMD EPYC).", "Together these used 12 vCPU-hours."]}}